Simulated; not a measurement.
{"material": "ZrO2 with Si on 3.12% of the cation sites and uncompensated vacancies on 1.56% of the O sites, stress-free", "series": ["ZrO2 with 1 Si on cation sites and n uncompensated anion vacancies, in a cell of 32 formula units, stress-free: the number n changes", "Fluorite oxides with 1 Si on cation sites and 1 uncompensated anion vacancy, in a cell of 32 formula units, stress-free: the host changes", "ZrO2 with 1 X on cation sites and 1 uncompensated anion vacancy, in a cell of 32 formula units, stress-free: the element X changes", "ZrO2 with n Si on cation sites and 1 uncompensated anion vacancy, in a cell of 32 formula units, stress-free: the number n changes"], "method": "Plane-wave PAW DFT in our DFT code, with static nuclei, in a neutral periodic cell of 32 formula units, Zr31SiO63. Structures were searched with the learned potential PET-MAD, which also proposed the steps, and relaxed on r²SCAN+rVV10's forces at the k-point (¼, ¼, ¼). Values in r²SCAN, PBEsol and LDA are each relaxed again in that functional, on its own lattice, and HSE06's are single points on the r²SCAN+rVV10 structures. Energies, gaps and charges are taken on four k-points that include Γ, after a search for lower electronic states, which also tries spin in the main method, and in the others if the gap is narrow. A gap is between the last filled and the first empty level there, a defect's included. The smooth cutoff is centred at 570 eV, or 510 eV in HSE06. The cell's edges are free and its angles held. The polar phase's long axis is a, its polar and spacer layers alternate along b, and its polar axis is c. Space groups are those of the pure oxides. The starting state was tested for a plateau by relaxing its atoms further, towards 0.001 eV/Å, and then its cell if they moved, and any fall of over 0.5 meV per formula unit was kept. The reversed states and any minimum on a route weren't tested so. The cations are in one fixed quasi-random arrangement. Coordinations are Hoppe's effective ones, with their weighted bond lengths. The dopants' and vacancies' sites aren't searched again in the reversed state, so it can differ in energy. Uniform reversal is a climbing elastic band on which the rows of anions along c are held in step, as is the ions' net shift along a and b. The atoms are otherwise free. A barrier is its top over the starting state. That top wasn't tested for a second unstable direction, so a lower way may lie beside it. The polarisation is half the charge that a reversal moves along c, by Berry phases. Those phases, and the images' and the reversed state's energies, are at (¼, ¼, ¼). The steepest slope is the field along c at which the band's own path would run downhill throughout. Nothing is relaxed in a field, so it only estimates the intrinsic coercive field. Real films switch by nuclei and moving walls, at lower fields.", "known_errors": ["The checks against measurements give mean differences, for r²SCAN+rVV10 unless another method is named. Our marks were set beforehand. A value's is in brackets, and changes between compositions or stresses have to be within 50% of their size, with 80% going the right way.", "The polarisation by the tetragonal route, against spontaneous ones inferred from Y-doped HfO2 films: 12% off on 3 values (mark 20%). This met our marks.", "That polarisation, against √3 times the remanent one of (111) HfO2 films with Ce, Y or Zr: 2.1 times as large on 5 values (mark 20%); the changes are 46% off; 2 of 2 go the right way. This missed our marks. A remanent value counts only the part of a film that is polar and switches.", "The steepest slope of a uniform reversal's energy against its polarisation, on the route where it's least, against the coercive fields along c of (111) HfO2 films with Ce, Y or Zr: 7.7 times as large on 5 values (mark 50%). This missed our marks. Films switch by nuclei and moving walls.", "Barriers have no measured values. Other dopants weren't checked, nor the effects of vacancies or strain.", "VASP's r²SCAN+rVV10 differs by 4% on 22 barriers (of 74 meV per formula unit on average).", "In undoped crystals, on 24 barriers (of 106 meV per formula unit on average), the differences from the RPA are 5% for r²SCAN+rVV10, 7% for r²SCAN, 5% for PBEsol, 9% for LDA and 12% for HSE06.", "The free path is searched twice, the second time harder, and the lower sound one is kept. ", "Our DFT code warns that the Berry phases' mesh is coarse, but 2×2×4 k-points changed 15 polarisations by 0.3% at most.", "Another quasi-random arrangement of the dopants changed 48 uniform barriers by 11% on average, and 37 meV per formula unit at most."], "starting_state": {"r²SCAN+rVV10": {"a_b_c_A": [5.27, 5.046, 5.053], "volume_per_cation_site_A3": 33.59, "by_element": {"Si": {"coordination": 5.2, "bond_A": 1.798, "bader_charge_e": 3.3}, "Zr": {"coordination": 6.6, "bond_A": 2.142, "bader_charge_e": 2.65}, "O": {"coordination": 3.3, "bond_A": 2.119, "bader_charge_e": -1.36}}, "mean_anion_shifts_from_fluorite_A": {"tetragonal_along_a": 0.376, "polar_along_c": 0.275, "antipolar_along_c": 0.282}}, "gap_eV": {"r²SCAN+rVV10": 1.32, "HSE06": 1.95}}, "uniform_reversal": {"by the tetragonal structure": {"motion": "The threefold oxygens go back through their fluorite sites, and the same layers end polar.", "barrier_meV_per_formula_unit": {"r²SCAN+rVV10": 22.8, "r²SCAN": 19.6, "PBEsol": 27.8, "LDA": 29.8, "HSE06": 19.2}, "polarisation_uC_per_cm2": {"r²SCAN+rVV10": 49.6, "r²SCAN": 47.3, "PBEsol": 50.7, "LDA": 53.0}, "steepest_slope_as_a_field_there_and_back_MV_per_cm": {"r²SCAN+rVV10": [7.3, 6.6], "r²SCAN": [5.9, 5.4], "PBEsol": [9.0, 6.8], "LDA": [10.6, 10.3]}, "reversed_state's_energy_meV_per_formula_unit": {"r²SCAN+rVV10": 13.2, "r²SCAN": 12.3, "PBEsol": 13.2, "LDA": 14.6}, "r²SCAN+rVV10": {"tetragonal_minimum": "yes", "note": "A structure on the way lies below both polar states, so they're only metastable against it.", "anions'_mean_travel_against_the_cations_A": 0.539, "effective_charge_of_an_anion_over_that_travel_e": -1.96, "images": {"charge_switched_uC_per_cm2": [0.0, 5.9, 13.3, 21.5, 29.7, 39.1, 48.8, 59.4, 69.3, 80.0, 86.5, 92.9, 99.1], "energy_meV_per_formula_unit": [0.0, 5.2, 14.9, 18.2, 13.4, 0.8, -6.7, 1.1, 15.7, 22.7, 22.1, 18.3, 13.2], "largest_force_left_eV_per_A": 0.07}}, "top": {"r²SCAN+rVV10": {"a_b_c_A": [5.258, 5.069, 5.082], "volume_per_cation_site_A3": 33.86, "by_element": {"Si": {"coordination": 4.0, "bond_A": 1.686, "bader_charge_e": 3.29}, "Zr": {"coordination": 6.3, "bond_A": 2.135, "bader_charge_e": 2.65}, "O": {"coordination": 3.1, "bond_A": 2.103, "bader_charge_e": -1.36}}, "mean_anion_shifts_from_fluorite_A": {"tetragonal_along_a": 0.34, "polar_along_c": -0.156, "antipolar_along_c": -0.142}}, "gap_eV": {"r²SCAN+rVV10": 1.46, "HSE06": 2.14}}}, "with the layers changing roles": {"motion": "The spacer layers turn polar as the polar ones turn into spacers. Halfway is the Pbcn structure, or the tetragonal one where the antipolar shift vanishes.", "barrier_meV_per_formula_unit": {"r²SCAN+rVV10": 38.2, "r²SCAN": 33.8, "PBEsol": 41.1, "HSE06": 34.4}, "polarisation_uC_per_cm2": {"r²SCAN+rVV10": 48.5, "r²SCAN": 46.1, "PBEsol": 50.0, "LDA": 52.4}, "steepest_slope_as_a_field_there_and_back_MV_per_cm": {"r²SCAN+rVV10": [9.6, 5.6], "r²SCAN": [8.5, 4.4], "PBEsol": [10.8, 5.0], "LDA": [10.3, 6.9]}, "reversed_state's_energy_meV_per_formula_unit": {"r²SCAN+rVV10": 27.9, "r²SCAN": 26.1, "PBEsol": 26.6, "LDA": 28.3}, "antipolar_shift_near_halfway_A": {"r²SCAN+rVV10": 0.01, "r²SCAN": 0.01, "PBEsol": 0.01, "LDA": 0.01}, "r²SCAN+rVV10": {"anions'_mean_travel_against_the_cations_A": 0.522, "effective_charge_of_an_anion_over_that_travel_e": -1.98, "images": {"charge_switched_uC_per_cm2": [0.0, 3.4, 6.8, 10.2, 13.8, 17.5, 21.5, 25.7, 30.0, 34.8, 39.9, 45.9, 54.4, 59.9, 65.0, 69.7, 74.3, 79.7, 82.5, 86.2, 89.8, 93.4, 97.0], "energy_meV_per_formula_unit": [0.0, 1.8, 6.5, 13.2, 20.3, 25.7, 28.4, 28.4, 25.8, 20.9, 15.0, 10.4, 11.8, 17.1, 24.2, 30.6, 35.4, 38.0, 37.3, 34.8, 31.7, 29.1, 27.9], "largest_force_left_eV_per_A": 0.06}}, "top": {"r²SCAN+rVV10": {"a_b_c_A": [5.262, 5.071, 5.072], "volume_per_cation_site_A3": 33.84, "by_element": {"Si": {"coordination": 4.0, "bond_A": 1.714, "bader_charge_e": 3.29}, "Zr": {"coordination": 6.2, "bond_A": 2.133, "bader_charge_e": 2.65}, "O": {"coordination": 3.1, "bond_A": 2.106, "bader_charge_e": -1.36}}, "mean_anion_shifts_from_fluorite_A": {"tetragonal_along_a": 0.341, "polar_along_c": -0.152, "antipolar_along_c": 0.135}}, "gap_eV": {"r²SCAN+rVV10": 1.55, "HSE06": 2.22}}}, "across the cation planes": {"motion": "The threefold oxygens go on through a plane of cations, by the Pbcm structure. That moves charge the opposite way to the other two routes.", "barrier_meV_per_formula_unit": {"r²SCAN+rVV10": 141.2, "r²SCAN": 152.1, "PBEsol": 137.4, "LDA": 131.3, "HSE06": 172.1}, "polarisation_uC_per_cm2": {"r²SCAN+rVV10": 70.5, "r²SCAN": 72.0, "PBEsol": 70.4, "LDA": 69.9}, "steepest_slope_as_a_field_there_and_back_MV_per_cm": {"r²SCAN+rVV10": [14.5, 15.5], "r²SCAN": [16.7, 16.5], "PBEsol": [15.2, 15.5], "LDA": [14.8, 15.6]}, "reversed_state's_energy_meV_per_formula_unit": {"r²SCAN+rVV10": 19.3, "r²SCAN": 15.4, "PBEsol": 18.6, "LDA": 21.2}, "r²SCAN+rVV10": {"anions'_mean_travel_against_the_cations_A": 0.738, "effective_charge_of_an_anion_over_that_travel_e": -2.04, "images": {"charge_switched_uC_per_cm2": [0.0, 8.5, 20.0, 35.8, 54.3, 72.9, 93.9, 110.4, 125.4, 134.3, 141.0], "energy_meV_per_formula_unit": [0.0, 8.7, 37.7, 84.2, 125.7, 141.3, 127.7, 95.9, 48.3, 26.4, 19.3], "largest_force_left_eV_per_A": 0.08}}, "top": {"r²SCAN+rVV10": {"a_b_c_A": [5.299, 4.993, 4.97], "volume_per_cation_site_A3": 32.87, "by_element": {"Si": {"coordination": 3.9, "bond_A": 1.676, "bader_charge_e": 3.26}, "Zr": {"coordination": 6.1, "bond_A": 2.132, "bader_charge_e": 2.64}, "O": {"coordination": 3.0, "bond_A": 2.092, "bader_charge_e": -1.35}}, "mean_anion_shifts_from_fluorite_A": {"tetragonal_along_a": 0.384, "polar_along_c": 0.644, "antipolar_along_c": 0.642}}, "gap_eV": {"r²SCAN+rVV10": 1.34, "HSE06": 1.93}}}}, "easiest_uniform_route": {"r²SCAN+rVV10": "by the tetragonal structure", "r²SCAN": "by the tetragonal structure", "PBEsol": "by the tetragonal structure", "LDA": "by the tetragonal structure", "HSE06": "by the tetragonal structure"}, "lowest_free_path_found": {"no_result": "PET-MAD would relax an uncompensated vacancy as a charged one, so it searched for a free path with those filled. "}, "changes": {"from": "ZrO2 with Si on 3.12% of the cation sites, stress-free", "the barrier to uniform reversal by the tetragonal structure, in meV per formula unit": {"r²SCAN+rVV10": 14.0, "r²SCAN": 13.4, "PBEsol": 13.6, "LDA": 13.7, "HSE06": 12.1, "methods_agree_on_the_sign": "yes", "note": "The other case's record lists a doubt on this."}, "the barrier to uniform reversal with the layers changing roles, in meV per formula unit": {"r²SCAN+rVV10": 20.7, "r²SCAN": 19.3, "PBEsol": 16.6, "HSE06": 17.9, "methods_agree_on_the_sign": "yes"}, "the barrier to uniform reversal across the cation planes, in meV per formula unit": {"r²SCAN+rVV10": -1.4, "r²SCAN": -2.3, "PBEsol": -11.0, "LDA": -6.8, "HSE06": -2.9, "methods_agree_on_the_sign": "too close to tell"}, "the polarisation that reverses by the tetragonal structure, in μC/cm²": {"r²SCAN+rVV10": 2.1, "r²SCAN": 2.3, "PBEsol": 1.8, "LDA": 1.7, "methods_agree_on_the_sign": "yes"}, "the polarisation that reverses across the cation planes, in μC/cm²": {"r²SCAN+rVV10": -2.1, "r²SCAN": -2.4, "PBEsol": -1.5, "LDA": -1.6, "methods_agree_on_the_sign": "yes"}}, "r²SCAN+rVV10_structure_at_the_top_by_the_tetragonal_structure": {"cell_A": [[10.515, 0.0, 0.0], [0.0, 10.138, 0.0], [0.0, 0.0, 10.163]], "fractional_positions": {"Si": "0.9964 0.0000 0.0146", "Zr": "0.9855 0.0063 0.5324; 0.0096 0.2465 0.2721; 0.0077 0.2375 0.7863; 0.9915 0.4999 0.0263; 0.9895 0.5062 0.5280; 0.9989 0.7564 0.2650; 0.0080 0.7461 0.7803; 0.2602 0.0093 0.2825; 0.2628 0.0014 0.7792; 0.2469 0.2489 0.0336; 0.2326 0.2438 0.5329; 0.2517 0.5088 0.2780; 0.2569 0.5046 0.7810; 0.2441 0.7527 0.0256; 0.2326 0.7456 0.5253; 0.4939 0.0054 0.0313; 0.4886 0.0066 0.5284; 0.5125 0.2503 0.2798; 0.5073 0.2450 0.7799; 0.4902 0.5041 0.0331; 0.4850 0.5051 0.5290; 0.5087 0.7438 0.2823; 0.5093 0.7425 0.7791; 0.7613 0.9973 0.2754; 0.7567 0.0110 0.7818; 0.7505 0.2400 0.0164; 0.7372 0.2438 0.5279; 0.7637 0.4998 0.2790; 0.7569 0.5051 0.7770; 0.7368 0.7394 0.0297; 0.7373 0.7442 0.5305", "O": "0.1607 0.1421 0.1737; 0.1033 0.1174 0.4114; 0.1384 0.1136 0.6659; 0.0939 0.1007 0.9279; 0.0936 0.3721 0.1300; 0.1659 0.3577 0.3759; 0.0730 0.3529 0.6252; 0.1641 0.3488 0.8739; 0.1425 0.6366 0.1523; 0.1006 0.6189 0.3993; 0.1388 0.6155 0.6534; 0.1052 0.6096 0.9007; 0.0731 0.8870 0.1033; 0.1656 0.8555 0.3639; 0.0757 0.8545 0.6204; 0.1724 0.8452 0.8600; 0.4041 0.1397 0.1500; 0.3560 0.1411 0.4038; 0.3894 0.1368 0.6526; 0.3553 0.1350 0.9021; 0.3354 0.3990 0.1271; 0.4172 0.3998 0.3710; 0.3251 0.3963 0.6242; 0.4142 0.3926 0.8773; 0.3931 0.6413 0.1499; 0.3524 0.6386 0.4003; 0.3885 0.6375 0.6515; 0.3561 0.6362 0.9015; 0.3285 0.9031 0.1218; 0.4185 0.8971 0.3723; 0.3262 0.8977 0.6198; 0.4202 0.8931 0.8762; 0.6572 0.1115 0.1460; 0.6060 0.1144 0.3997; 0.6392 0.1134 0.6502; 0.6095 0.1121 0.8994; 0.5866 0.3550 0.1220; 0.6675 0.3571 0.3763; 0.5751 0.3535 0.6220; 0.6659 0.3545 0.8705; 0.6425 0.6092 0.1521; 0.6045 0.6139 0.4031; 0.6396 0.6125 0.6522; 0.6061 0.6100 0.9005; 0.5808 0.8538 0.1236; 0.6672 0.8567 0.3756; 0.5756 0.8525 0.6212; 0.6732 0.8517 0.8725; 0.9155 0.1036 0.1152; 0.8553 0.1424 0.3911; 0.8880 0.1369 0.6564; 0.8452 0.3663 0.1402; 0.9212 0.3981 0.3742; 0.8247 0.3983 0.6203; 0.9073 0.3811 0.8857; 0.8936 0.6177 0.1498; 0.8534 0.6424 0.3967; 0.8908 0.6377 0.6512; 0.8589 0.6388 0.8984; 0.8334 0.8593 0.1470; 0.9213 0.9029 0.3731; 0.8294 0.8950 0.6239; 0.9253 0.9176 0.8900"}}, "run_times": ["tighter r²SCAN+rVV10 relaxations of the phases in our DFT code, 4 runs (95 atoms): 85 to 150 s each on 8 vCPUs (AMD EPYC, Intel Xeon).", "one route's r²SCAN+rVV10 relaxations and elastic bands in our DFT code, with starts and steps from PET-MAD, 3 runs (95 atoms): 2,019 to 4,100 s each on 8 vCPUs (AMD EPYC).", "a search for paths with PET-MAD, and its r²SCAN+rVV10 saddles in our DFT code, 2 runs (95 atoms): 1,889 to 3,127 s each on 16 vCPUs (AMD EPYC).", "r²SCAN+rVV10 single points in our DFT code, with a search for lower electronic states and Bader charges (95 atoms): 1,575 s on 16 vCPUs (AMD EPYC).", "the phases, bands and saddle relaxed again in r²SCAN, in our DFT code, with steps from PET-MAD (95 atoms): 3,329 s on 8 vCPUs (AMD EPYC).", "tighter r²SCAN relaxations of the phases in our DFT code (95 atoms): 150 s on 8 vCPUs (AMD EPYC).", "r²SCAN single points in our DFT code, with a search for lower electronic states (95 atoms): 430 s on 16 vCPUs (AMD EPYC).", "the phases, bands and saddle relaxed again in PBEsol, in our DFT code, with steps from PET-MAD (95 atoms): 2,464 s on 8 vCPUs (AMD EPYC).", "tighter PBEsol relaxations of the phases in our DFT code (95 atoms): 272 s on 8 vCPUs (Intel Xeon).", "PBEsol single points in our DFT code, with a search for lower electronic states (95 atoms): 110 s on 16 vCPUs (AMD EPYC).", "the phases, bands and saddle relaxed again in LDA, in our DFT code, with steps from PET-MAD (95 atoms): 2,959 s on 8 vCPUs (AMD EPYC).", "tighter LDA relaxations of the phases in our DFT code (95 atoms): 150 s on 8 vCPUs (Intel Xeon).", "LDA single points in our DFT code, with a search for lower electronic states (95 atoms): 98 s on 16 vCPUs (AMD EPYC).", "HSE06 single points in our DFT code, with a search for lower electronic states (95 atoms): 171 s on one H200.", "r²SCAN+rVV10 single points in our DFT code, with a search for lower electronic states and Berry phases (95 atoms): 948 s on 16 vCPUs (AMD EPYC).", "r²SCAN single points in our DFT code, with a search for lower electronic states and Berry phases (95 atoms): 1,459 s on 16 vCPUs (AMD EPYC).", "PBEsol single points in our DFT code, with a search for lower electronic states and Berry phases (95 atoms): 406 s on 16 vCPUs (AMD EPYC).", "LDA single points in our DFT code, with a search for lower electronic states and Berry phases (95 atoms): 375 s on 16 vCPUs (AMD EPYC)."]}